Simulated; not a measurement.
{"formula": "Rb2LiInBi2", "space_group": "Ibam", "property": "Bader charges", "method": {"name": "r²SCAN+rVV10, with Bader's analysis of the density", "program": "our DFT code", "known_error": "In our tests on over 100 crystals, our DFT code's and VASP's mean charges of an element differed by 0.01 e in the median, and by about 0.3 e at most, in perchlorates, where our DFT code's match a calculation with all the electrons."}, "notes": ["A Bader charge is not an oxidation state: in a salt it's usually smaller, and in an alloy it also counts how the atoms share the space.", "Our own script averages the atoms' charges, and gives any maximum of the density on a bond between two like atoms of a non-metal or metalloid to those atoms.", "The values leave out spin–orbit coupling.", "The remaining notes are on the crystal's structure and ground state.", "Without spin–orbit coupling, the gap in r²SCAN+rVV10 of a compound of Pb, Bi or Po can be far wider than the real one, as it is in PbTe and Bi₂Te₃.", "With spin–orbit coupling a gap in r²SCAN+rVV10 is usually too narrow, so it needn't be nearer the real one than the gap without."], "values": {"mean_charges_e": {"Rb": 0.72, "Li": 0.87, "In": 0.3, "Bi": -1.3}, "mean_basin_volumes_Å3": {"Rb": 32.3, "Li": 4.5, "In": 26.8, "Bi": 58.5}}, "structure": {"cell": {"a": 7.048, "b": 16.881, "c": 7.156}, "sites": [["Rb", "8j", 0.2436, 0.1699, 0], ["Li", "4a", 0, 0, 0.25], ["In", "4b", 0.5, 0, 0.25], ["Bi", "8j", 0.2435, 0.4012, 0]], "relaxed_in": "r²SCAN+rVV10", "starting_structure": "a calculated one from the Alexandria database"}, "ground_state": {"method": "r²SCAN+rVV10", "program": "our DFT code", "energy_above_hull_meV_per_atom": 0, "magnetic_order": "none"}, "run_times": {"this_property": ["Our DFT code, r²SCAN+rVV10 single point with Bader charges (12 atoms, 120 k-points): 45 s on 4 vCPUs (Intel Xeon)."]}}